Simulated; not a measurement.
{"formula": "Rb2Se2S", "space_group": "Cmc2_1", "property": "orbital make-up of the electronic states", "method": {"name": "r²SCAN+rVV10, with Löwdin's projections of the states", "program": "our DFT code", "known_error": "In our tests on 61 crystals, our DFT code and VASP agreed within 0.05 eV on a centre and 1 point on a share nine times in ten, but another choice of orbitals often changes a share by 10 to 60% of itself, and typically moves a centre by 0.1 eV, or by 0.3 for an early metal's d and 0.7 for a metal's p."}, "notes": ["Our DFT code projects the states on free atoms' orbitals, made orthogonal by Löwdin's method, and our own script averages over energy, so counts and shares are approximate.", "A shell's centre is the mean energy of the middle 80% of its filled states, over all its element's atoms, and its marks are the means around their 10% and 90% points. Its count includes its share of the bonds, so a formally empty shell has one too.", "Energies are from the valence-band top, and states are counted down to −17 eV. A shell may have gaps between its marks, so its centre is a mean and needn't be a level. Weight in a distant band can pull a mark far out, and the centre too.", "The shares of the highest filled and the lowest empty state are means over any states that are degenerate with them. Those within 0.3 eV can differ, since a flatter band nearby can outweigh that state.", "The rest of the states lies in shells that aren't named, such as most elements' outer s, or in no orbital, as between the atoms. Most metals' empty p shells aren't projected on, so their neighbours' counts and shares take in part of that weight.", "These states are calculated without spin–orbit coupling, which would split Rb 4p and Se 4p.", "The remaining notes are on the crystal's structure and ground state.", "The gap in r²SCAN+rVV10 is typically 20 to 30% too narrow, by our tests."], "values": {"filled_shells": {"Rb 4p": {"electrons_per_atom": 6.0, "centre_eV": -10.87, "lower_mark_eV": -11.2, "upper_mark_eV": -10.5}, "Se 4p": {"electrons_per_atom": 4.7, "centre_eV": -1.85, "lower_mark_eV": -5.3, "upper_mark_eV": -0.3}, "S 3p": {"electrons_per_atom": 4.3, "centre_eV": -3.56, "lower_mark_eV": -7.8, "upper_mark_eV": -0.3}}, "shares_within_0.3_eV_of_the_valence_band_top_percent": {"Se 4p": 61, "S 3p": 33, "the rest": 6}, "shares_within_0.3_eV_of_the_conduction_band_bottom_percent": {"Se 4p": 46, "S 3p": 28, "the rest": 26}, "shares_of_the_highest_filled_state_percent": {"Se 4p": 62, "S 3p": 34, "the rest": 4}, "shares_of_the_lowest_empty_state_percent": {"Se 4p": 43, "S 3p": 27, "the rest": 30}}, "structure": {"cell": {"a": 7.661, "b": 11.025, "c": 7.691}, "sites": [["Rb", "4a", 0, 0.089, 0], ["Rb", "4a", 0, 0.3984, 0.2494], ["Se", "8b", 0.2365, 0.3432, 0.8616], ["S", "4a", 0, 0.3048, 0.6969]], "relaxed_in": "r²SCAN+rVV10", "starting_structure": "a calculated one, made by putting other elements into a structure from the Materials Project or the Crystallography Open Database and relaxing it with the learned potential PET-OMat"}, "ground_state": {"method": "r²SCAN+rVV10", "program": "our DFT code", "energy_above_hull_meV_per_atom": 32, "magnetic_order": "none"}, "notes_on_the_results": {"notes": ["The highest energy at which Rb 4p holds most of the states is −10.55 eV, and the next band begins 0.25 eV above that."]}, "run_times": {"this_property": ["Our DFT code, r²SCAN+rVV10 single point with density of states (10 atoms, 4×4×4 k-mesh, 648-point k-mesh for the density of states): 32 s on 16 vCPUs (Intel Xeon)."]}}